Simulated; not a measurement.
{"material": "amorphous SiO₂/largely crystalline HfO₂ with an oxide layer of 75% P and 25% Y", "family": "dipole layers between amorphous silica and largely crystalline hafnia", "design": {"dopant": "P", "codopant": "Y", "share": 25}, "added_cations_1e14_per_cm2": {"P": 5.44, "Y": 1.81}, "method": "Learned potentials made this structure. NEP89 quenched the two films, and PET-MAD relaxed them, and then, with every mass set to 25 u, melted the middle of the stack at 5000 K, held it at 3200 K for 4.5 ps, cooled it to 1400 K in 9 ps and then to 100 K, and relaxed it. r²SCAN at 500 eV (PAW, Γ point, dipole correction) then relaxed it for up to 12 steps, towards 0.12 eV/Å. Atoms tagged 0 stayed where the potentials put them, and those tagged 2 moved as one body. The undoped stacks' and crystalline oxides' values were calculated beforehand in the DFT code, with the same PAW files. A threshold shift is the vacuum step of a blank, which is the same stack with a layer of HfO₂, less this stack's. Each film's order is measured by the strongest Bragg peak of its outermost 12 cations, which is 1 in a perfect crystal. With only that many atoms, even a glass has a sizeable peak by chance. They are mostly atoms that are held during the melt, so either film can be less ordered nearer the layer. A cell counts only if a chain of bonds to oxygen joins the silica to the hafnia. By our own rule, a bond is within 1.25 times the sum of two covalent radii, or 3.1 Å for Ag, Cd, Hg, Tl, Pb, Bi and Po. This test wasn't applied to the blank's cells, or to those of the check against measurements. In trials with P alone, no chain of bonds joined the silica to the hafnia in 3 of 16 cells. The shift of such a cell is that of two separate faces with the oxide between them, and not of a bonded gate stack.", "check_against_measurements": "This method missed its check: for six elements, differences between mean shifts were 0.32 V off, where 0.25 was allowed and predicting no change gives 0.44. That supports a large change's direction, and not its size. The other quantities are unchecked. No measured shift was compared for P. Measured with Y alone, in other stacks: −0.14 V for 0.1 nm of its oxide, and −0.22 V for 0.7 nm (Zheng et al., IEEE Transactions on Electron Devices, 2022).", "limits": "There is no silicon channel, gate metal or fixed charge, and the layer was put at the interface by hand. The potentials have no explicit long-range electrostatics. PET-MAD's energies favour large dipoles more than r²SCAN's do, so it probably exaggerates differences between layers. The slab's free faces can set its gap. The melt's height is fixed by an assumed volume for each oxide, which the added thickness mostly repeats.", "zero_of_the_shifts": "The blank only adds HfO₂ to HfO₂, which should shift nothing, yet its vacuum step lies 0.26 ± 0.05 V from that of the stack with no layer, for an unknown cause. So the zero of these shifts is unsure by about that much, and those from the blank were mostly more negative than the measured ones.", "threshold_shift_of_all_cells_V": {"mean": -0.42, "standard_error": 0.111, "cells": 114, "mean_from_the_stack_with_no_layer": -0.139}, "r2SCAN": {"vacuum_step_hafnia_less_silica_eV": -0.323, "slab_gap_eV": 4.305, "highest_filled_state_shares": {"O": 0.96, "Si": 0.0, "Hf": 0.03, "P": 0.0, "Y": 0.01}, "lowest_empty_state_shares": {"O": 0.4, "Si": 0.0, "Hf": 0.6, "P": 0.0, "Y": 0.0}, "threshold_shift_V": -0.451, "largest_force_left_eV_per_angstrom": 0.088, "dopants": {"P": {"effective_coordination_number": 3.9, "oxygen_bond_angstrom": 1.536, "share_of_its_oxygens_on_Si": 0.26, "share_of_its_oxygens_on_Hf": 0.57}, "Y": {"effective_coordination_number": 6.16, "oxygen_bond_angstrom": 2.341, "share_of_its_oxygens_on_Si": 0.0, "share_of_its_oxygens_on_Hf": 0.85}}, "strongest_Bragg_peak_of_the_outermost": {"Hf": 1.0, "Si": 0.51}, "fewest_bonds_to_cut_to_part_the_films": 5, "Si_O_Si_bridges": 45, "oxygens_on_one_Si": 6, "O_O_bonds": 0}, "structure_from_the_learned_potentials": {"cell_angstrom": [10.5, 10.5, 30.0], "elements": "O O O O O O Si O O O O Si O Si O O O O O O Si Si O O O Si O O Si Si O O Si O O O Si Si O O O Si O Si O Si O O O O O Si Si Si O O Si Si O Si O Si O Si O O O Si O O O Si O O O Hf O O O Hf Hf Hf O O O Hf Hf O O O O O O O O O O O Hf O O Hf O Hf O Hf O O Hf Hf O O Hf O O Hf Hf Hf O O O O O Hf Hf Hf O O O O O O Hf O O O Hf Hf O O Hf Hf O O O O P P O O P O O Y O O O O P P O O O O O P O O O Y", "tags": "10001101011011010100010001101011110100110100101110011000110110110010001012112222121121221212222111111221211221212112211222212111121221121112221211111111111111111111111111", "positions_angstrom": [[8.33, 9.504, 17.373], [0.661, 9.747, 8.189], [6.392, 0.08, 5.924], [7.056, 6.276, 7.814], [9.526, 1.824, 11.759], [6.699, 4.395, 9.837], [3.548, 4.322, 8.436], [0.724, 5.535, 17.157], [1.014, 5.761, 5.566], [1.504, 9.145, 10.686], [7.619, 9.282, 13.046], [2.032, 4.522, 5.865], [3.959, 5.891, 13.88], [7.712, 9.067, 9.598], [0.21, 8.219, 6.071], [8.693, 2.203, 9.462], [8.786, 9.761, 6.914], [3.022, 5.195, 9.76], [6.623, 9.384, 8.339], [3.448, 2.837, 9.083], [7.683, 5.137, 8.745], [7.104, 7.931, 12.218], [4.848, 4.446, 7.467], [6.923, 8.059, 5.989], [3.56, 4.6, 5.214], [9.934, 6.794, 9.416], [3.195, 1.538, 14.425], [0.083, 6.417, 7.978], [1.54, 10.268, 9.482], [8.781, 2.547, 7.939], [9.153, 8.264, 9.359], [2.051, 5.188, 12.274], [1.391, 8.966, 12.313], [5.729, 7.205, 12.603], [0.452, 0.403, 5.811], [0.826, 3.689, 10.621], [10.4, 6.648, 6.368], [6.131, 1.59, 6.492], [0.662, 6.4, 10.424], [8.472, 7.127, 12.727], [1.228, 3.154, 5.416], [1.656, 5.113, 10.703], [7.602, 1.926, 7.051], [0.953, 1.858, 6.377], [10.373, 8.994, 12.896], [5.069, 4.354, 5.86], [8.738, 5.789, 9.782], [6.893, 8.153, 10.638], [6.86, 2.207, 11.293], [2.431, 1.623, 6.987], [10.278, 2.245, 7.432], [0.541, 2.217, 11.259], [8.24, 1.478, 10.81], [3.51, 1.493, 8.179], [5.62, 2.829, 5.54], [5.017, 1.381, 7.645], [5.381, 5.738, 13.18], [6.674, 3.835, 11.38], [8.871, 6.285, 5.881], [2.434, 6.185, 13.469], [0.928, 1.118, 10.136], [7.275, 6.494, 6.223], [5.361, 4.53, 12.064], [8.987, 8.475, 13.549], [2.263, 4.556, 7.477], [8.531, 4.134, 7.807], [8.052, 10.436, 10.397], [10.399, 9.663, 6.744], [6.222, 5.468, 5.468], [3.064, 0.186, 8.988], [2.138, 7.676, 12.92], [7.186, 9.444, 6.803], [1.96, 7.038, 18.953], [4.059, 10.25, 24.774], [3.358, 9.169, 19.594], [9.375, 7.754, 20.676], [9.295, 2.603, 22.773], [7.555, 7.81, 24.729], [7.561, 10.252, 24.777], [5.806, 3.851, 24.357], [7.338, 10.453, 19.057], [7.558, 1.192, 23.252], [8.933, 4.601, 14.768], [0.381, 9.026, 20.543], [4.056, 2.557, 24.724], [2.308, 1.58, 16.438], [4.061, 6.437, 23.251], [9.308, 0.073, 22.963], [9.342, 6.321, 19.266], [4.055, 5.0, 24.782], [5.672, 9.927, 20.181], [2.301, 2.597, 22.772], [0.561, 4.997, 24.786], [9.303, 7.851, 22.771], [5.81, 0.074, 22.96], [7.609, 1.299, 21.082], [2.893, 2.112, 18.776], [5.52, 7.029, 18.835], [2.122, 2.749, 20.63], [7.38, 6.671, 21.096], [2.451, 4.411, 19.389], [5.81, 9.102, 24.349], [5.804, 2.6, 22.769], [4.043, 3.96, 18.13], [7.556, 5.002, 24.786], [9.33, 2.624, 20.619], [6.087, 4.192, 17.377], [0.551, 2.555, 24.727], [9.305, 3.852, 24.361], [5.76, 7.924, 20.635], [5.81, 5.321, 22.967], [4.027, 1.593, 21.001], [7.558, 6.44, 23.257], [4.03, 7.023, 21.196], [4.333, 8.792, 15.78], [2.312, 9.099, 24.349], [0.562, 6.434, 23.254], [6.282, 2.476, 16.363], [5.065, 4.157, 19.814], [2.317, 7.846, 22.765], [7.55, 2.558, 24.729], [4.065, 7.808, 24.722], [9.309, 5.324, 22.974], [2.099, 8.047, 20.675], [4.058, 1.188, 23.249], [0.668, 5.439, 19.267], [0.387, 3.946, 20.719], [7.909, 8.927, 20.078], [0.618, 1.479, 21.078], [0.566, 7.805, 24.721], [5.957, 1.613, 18.797], [2.309, 5.319, 22.964], [9.309, 9.103, 24.354], [7.842, 4.236, 12.484], [9.664, 3.5, 18.512], [0.559, 10.246, 24.78], [6.014, 2.655, 20.647], [4.132, 0.422, 19.034], [7.676, 3.802, 20.35], [2.306, 0.071, 22.96], [0.557, 1.187, 23.254], [2.307, 3.85, 24.357], [1.657, 5.932, 14.897], [5.81, 7.849, 22.765], [5.613, 9.681, 17.719], [6.876, 3.065, 14.546], [9.516, 2.15, 17.768], [7.679, 4.326, 14.081], [5.822, 0.507, 15.64], [8.287, 2.1, 16.854], [1.858, 5.148, 16.249], [3.248, 5.588, 16.893], [4.26, 2.512, 16.692], [7.259, 5.542, 18.822], [2.198, 10.255, 12.911], [3.034, 10.494, 17.344], [9.083, 1.222, 18.998], [6.732, 8.668, 15.666], [8.093, 8.332, 16.427], [5.542, 9.611, 16.143], [6.56, 5.449, 14.262], [0.335, 1.669, 17.232], [0.647, 6.528, 21.151], [7.984, 6.982, 17.029], [9.099, 8.383, 15.189], [1.944, 1.07, 13.716], [1.471, 2.087, 12.615], [0.958, 0.87, 14.85], [1.951, 3.657, 16.04], [3.697, 7.819, 17.783]]}, "structure_after_r2SCAN": {"cell_angstrom": [10.5, 10.5, 30.0], "elements": "O O O O O O Si O O O O Si O Si O O O O O O Si Si O O O Si O O Si Si O O Si O O O Si Si O O O Si O Si O Si O O O O O Si Si Si O O Si Si O Si O Si O Si O O O Si O O O Si O O O Hf O O O Hf Hf Hf O O O Hf Hf O O O O O O O O O O O Hf O O Hf O Hf O Hf O O Hf Hf O O Hf O O Hf Hf Hf O O O O O Hf Hf Hf O O O O O O Hf O O O Hf Hf O O Hf Hf O O O O P P O O P O O Y O O O O P P O O O O O P O O O Y", "tags": "10001101011011010100010001101011110100110100101110011000110110110010001012112222121121221212222111111221211221212112211222212111121221121112221211111111111111111111111111", "positions_angstrom": [[8.345, 9.559, 17.204], [0.661, 9.747, 8.189], [6.392, 0.08, 5.924], [7.056, 6.276, 7.814], [9.545, 1.837, 11.732], [6.685, 4.38, 9.793], [3.548, 4.322, 8.436], [0.645, 5.624, 16.891], [1.014, 5.761, 5.566], [1.54, 9.117, 10.595], [7.742, 9.343, 12.924], [2.032, 4.522, 5.865], [4.017, 5.897, 13.828], [7.722, 9.078, 9.586], [0.21, 8.219, 6.071], [8.694, 2.215, 9.46], [8.786, 9.761, 6.914], [3.039, 5.229, 9.718], [6.623, 9.384, 8.339], [3.448, 2.837, 9.083], [7.683, 5.137, 8.745], [7.173, 7.966, 12.185], [4.848, 4.446, 7.467], [6.923, 8.059, 5.989], [3.56, 4.6, 5.214], [9.93, 6.801, 9.413], [3.235, 1.618, 14.247], [0.083, 6.417, 7.978], [1.542, 10.276, 9.453], [8.781, 2.547, 7.939], [9.16, 8.272, 9.335], [2.122, 5.174, 12.178], [1.507, 8.974, 12.216], [5.802, 7.256, 12.611], [0.452, 0.403, 5.811], [0.809, 3.717, 10.521], [10.4, 6.648, 6.368], [6.131, 1.59, 6.492], [0.666, 6.417, 10.408], [8.553, 7.164, 12.66], [1.228, 3.154, 5.416], [1.659, 5.124, 10.638], [7.602, 1.926, 7.051], [0.953, 1.858, 6.377], [10.502, 8.998, 12.815], [5.069, 4.354, 5.86], [8.732, 5.798, 9.778], [6.91, 8.149, 10.61], [6.867, 2.223, 11.287], [2.431, 1.623, 6.987], [10.278, 2.245, 7.432], [0.532, 2.246, 11.17], [8.243, 1.488, 10.809], [3.51, 1.493, 8.179], [5.62, 2.829, 5.54], [5.017, 1.381, 7.645], [5.462, 5.777, 13.159], [6.699, 3.854, 11.347], [8.871, 6.285, 5.881], [2.519, 6.199, 13.333], [0.894, 1.123, 10.063], [7.275, 6.494, 6.223], [5.411, 4.576, 12.037], [9.095, 8.523, 13.44], [2.263, 4.556, 7.477], [8.531, 4.134, 7.807], [8.062, 10.453, 10.365], [10.399, 9.663, 6.744], [6.222, 5.468, 5.468], [3.064, 0.186, 8.988], [2.304, 7.698, 12.775], [7.186, 9.444, 6.803], [1.926, 7.145, 18.642], [3.988, 10.365, 24.439], [3.328, 9.293, 19.32], [9.313, 7.86, 20.347], [9.225, 2.719, 22.437], [7.485, 7.925, 24.393], [7.49, 10.368, 24.442], [5.736, 3.966, 24.021], [7.321, 10.569, 18.828], [7.487, 1.308, 22.916], [9.038, 4.563, 14.632], [0.308, 9.119, 20.163], [3.986, 2.672, 24.388], [2.29, 1.608, 16.249], [3.991, 6.553, 22.916], [9.238, 0.189, 22.628], [9.284, 6.403, 18.97], [3.985, 5.116, 24.447], [5.613, 10.064, 19.877], [2.231, 2.712, 22.436], [0.491, 5.112, 24.451], [9.233, 7.966, 22.436], [5.74, 0.19, 22.624], [7.546, 1.409, 20.746], [2.786, 2.159, 18.434], [5.456, 7.175, 18.506], [2.054, 2.834, 20.301], [7.283, 6.75, 20.748], [2.377, 4.476, 19.058], [5.74, 9.218, 24.014], [5.733, 2.716, 22.433], [3.957, 4.061, 17.773], [7.486, 5.117, 24.451], [9.283, 2.752, 20.307], [6.011, 4.288, 17.048], [0.481, 2.67, 24.392], [9.235, 3.967, 24.026], [5.685, 8.041, 20.316], [5.739, 5.437, 22.632], [3.969, 1.706, 20.657], [7.488, 6.556, 22.921], [3.962, 7.112, 20.866], [4.38, 8.878, 15.44], [2.241, 9.215, 24.014], [0.491, 6.55, 22.919], [6.27, 2.522, 16.167], [4.983, 4.233, 19.452], [2.247, 7.962, 22.429], [7.48, 2.674, 24.394], [3.995, 7.923, 24.387], [9.239, 5.44, 22.639], [2.039, 8.168, 20.348], [3.987, 1.304, 22.914], [0.617, 5.548, 18.997], [0.335, 4.061, 20.447], [7.813, 9.048, 19.885], [0.55, 1.585, 20.747], [0.496, 7.921, 24.386], [5.967, 1.722, 18.473], [2.239, 5.434, 22.629], [9.238, 9.219, 24.019], [7.918, 4.308, 12.355], [9.67, 3.561, 18.221], [0.489, 10.362, 24.445], [5.96, 2.783, 20.323], [4.114, 0.529, 18.731], [7.612, 3.91, 20.02], [2.236, 0.186, 22.625], [0.486, 1.302, 22.918], [2.237, 3.966, 24.022], [1.61, 5.958, 14.666], [5.74, 7.965, 22.429], [5.598, 9.805, 17.411], [6.929, 3.088, 14.342], [9.504, 2.204, 17.5], [7.769, 4.336, 13.959], [5.856, 0.586, 15.311], [8.273, 2.142, 16.6], [1.82, 5.248, 16.048], [3.195, 5.762, 16.639], [4.257, 2.492, 16.486], [7.17, 5.668, 18.533], [2.317, 10.3, 12.721], [3.0, 10.477, 17.057], [9.087, 1.294, 18.734], [6.792, 8.774, 15.423], [8.105, 8.41, 16.24], [5.568, 9.706, 15.839], [6.678, 5.482, 14.193], [0.304, 1.713, 16.94], [0.592, 6.646, 20.831], [7.952, 7.048, 16.792], [9.189, 8.464, 15.072], [2.015, 1.098, 13.538], [1.532, 2.122, 12.459], [1.004, 0.841, 14.631], [2.026, 3.75, 15.939], [3.636, 7.995, 17.468]]}, "notes_on_the_results": {"note": "This is one small cell. Its step scatters from cell to cell by 0.6 to 1.2 V, depending on the layer, so only the mean of many is a prediction. A state's shares are as the DFT code divides it among the atoms, and another division would give other shares. In 26 of the 114 cells in the mean, cutting 3 bonds or fewer would part the two films. The other 88 have a mean shift of −0.44 ± 0.13 V."}, "run_times": ["melt and quench of 2 cells with the learned potential PET-MAD, 64 runs (170 atoms): 2,610 to 5,539 s each on 4 vCPUs (AMD EPYC, Intel Xeon).", "r²SCAN relaxation, 128 runs (170 atoms): 126 to 662 s each on 16 vCPUs (AMD EPYC, Intel Xeon).", "HSE06 single point, 3 runs (170 atoms): 481 to 887 s each on 16 vCPUs (AMD EPYC, Intel Xeon)."]}